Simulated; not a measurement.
{"formula": "Ag4CuSe4", "space_group": "P1", "property": "plasma frequency and Fermi velocity", "method": {"name": "r²SCAN+rVV10", "program": "The DFT code and BoltzTraP2 26.3.1", "known_error": "In our tests on 28 metals, its plasma frequencies missed the measured ones by 13% in the median and were mostly too high, most of all in the magnets Fe and FeSn, at 1.7 and 2.6 times the measured."}, "notes": ["BoltzTraP2 interpolated the bands from 1691 irreducible k-points. The sums over the Fermi surface are at 300 K, without spin–orbit coupling. The plasma frequency is Drude's, unscreened. All electrons are taken to have one mean free path λ, which isn't calculated. Correlations that make electrons heavier are left out."], "caution": "The crystal's structure or ground state is in some doubt; see the notes after the results.", "values": {"plasma_frequency_eV": 2.96, "rms_fermi_velocity_1e5_m_per_s": 4.89, "resistivity_times_mean_free_path_1e-16_ohm_m2": 29.2, "lowest_plasma_frequency_eV": 0.81, "highest_plasma_frequency_eV": 3.7, "resistivity_times_mean_free_path_along_best_axis_1e-16_ohm_m2": 19.0, "resistivity_times_mean_free_path_along_worst_axis_1e-16_ohm_m2": 239}, "structure": {"cell": {"a": 4.575, "b": 6.673, "c": 6.968, "alpha": 85.18, "beta": 71.81, "gamma": 77.82}, "sites": [["Ag", "1a", 0, 0, 0], ["Ag", "1a", 0.2225, 0.5452, 0.7129], ["Ag", "1a", 0.4455, 0.8379, 0.4281], ["Ag", "1a", 0.8308, 0.3837, 0.3759], ["Cu", "1a", 0.5085, 0.5002, 1.0021], ["Se", "1a", 0.1044, 0.7091, 0.2512], ["Se", "1a", 0.5285, 0.8074, 0.7846], ["Se", "1a", 0.4948, 0.2101, 0.2335], ["Se", "1a", 0.8854, 0.284, 0.7482]], "relaxed_in": "r²SCAN+rVV10", "starting_structure": "a calculated one from the Alexandria database"}, "ground_state": {"method": "r²SCAN+rVV10", "program": "dft", "energy_above_hull_meV_per_atom": 83, "magnetic_order": "none"}, "notes_on_the_results": {"notes": ["The plasma frequency is 3.70 eV at 8° from [01−1], 3.46 at 28° from [1−1−1] and 0.81 at 17° from [111], with a root mean square of 2.96. On their own k-mesh, these sums have 0.31 states per eV and atom at the Fermi level.", "The resistivity times λ is 19.0 × 10⁻¹⁶ Ω m² at 15° from [01−1], 21.8 at 26° from [1−10] and 239 at 17° from [111], with a harmonic mean of 29.2.", "The remaining notes are on the crystal's structure and ground state.", "The crystal's relaxation moved far from the starting structure.", "Started from a learned potential's guess instead, DFT relaxes the crystal into another form, with space group P1 and 21.81 Å³ per atom, which is 14 meV per atom lower, and which the energy above the hull doesn't count."]}, "run_times": {"this_property": ["r²SCAN+rVV10 single point with band energies, 6 runs (9 atoms, 270 k-points): from 24 s (bands at 320 k-points) to 59 s (bands at 846 k-points) on 16 vCPUs (AMD EPYC), summing to 4.2 min.", "BoltzTraP2, band interpolation and Boltzmann transport, 3 runs (9 atoms, 3 bands): from 3 s (226 irreducible k-points) to 14 s (1,691 irreducible k-points) on 4 vCPUs (AMD EPYC), summing to 20 s.", "Together these used 69 vCPU-minutes."]}}